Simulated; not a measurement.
{"formula": "CdIn2GeAs4", "space_group": "I-42m", "property": "Seebeck coefficient against doping and temperature", "of": {"carriers": "electrons"}, "method": {"name": "Boltzmann equation at a constant relaxation time, on HSE06's bands with spin–orbit coupling, as our own script fitted them to its levels and r²SCAN's", "program": "The DFT code and BoltzTraP2 26.3.1", "known_error": "In our tests on five undoped semimetals at 300 K, it had the wrong sign in two, and missed the measured coefficients by 8 to 79 μV/K, while it gave another, Fe₂VAl, a false gap of about 1 eV. In later tests with the DFT code on ScAs and WSi₂, whose bands overlap by over 1 eV, it had the right signs, and missed their small coefficients by up to 7 μV/K. In our tests on 16 doped crystals with gaps under 1 eV in r²SCAN, it missed 66 measured coefficients by 20 μV/K in the median, and nine in ten by under 70."}, "notes": ["BoltzTraP2 interpolated the bands from 121 k-points that symmetry leaves distinct, and misses further points near the edges by about 2 meV.", "Each mass is that of one parabolic band with as many electrons and the same conductivity or Seebeck coefficient. Those are of the electrons alone, and count the undoped crystal's own among them.", "The values without an axis are for grains of all orientations side by side.", "While one sign of carrier conducts, the coefficient depends on how the relaxation time changes with energy, and not on its length. The second set of values has scattering in proportion to the density of states, which in doped crystals missed measurements by more, nearly always falling short, and sometimes had the wrong sign.", "The highest power factor is sought among the dopings of 10¹⁷ to 10²¹ per cm³ that give the coefficient the carriers' own sign, and leave the Fermi level within 0.5 eV of the gap.", "Doping only moves the Fermi level in the static crystal's bands, which is crude at 10²¹ per cm³. Phonon drag and polarons are left out, and whether the crystal can be so doped or so heated isn't calculated."], "caution": "Some of these results are doubtful; see the notes after them.", "structure": {"cell": {"a": 6.024, "c": 11.69}, "sites": [["Cd", "2a", 0, 0, 0], ["In", "4d", 0, 0.5, 0.25], ["Ge", "2b", 0, 0, 0.5], ["As", "8i", 0.235, 0.235, 0.3811]], "relaxed_in": "r²SCAN+rVV10", "starting_structure": "a calculated one from the Alexandria database"}, "values": {"net_doping_per_cm3": [1e+18, 1e+19, 1e+20, 1e+21], "seebeck_coefficient_microvolt_per_K": {"300 K": [-106, -34, null, null], "600 K": [-184, -69, null, null], "900 K": [-212, -103, null, null]}, "seebeck_coefficient_with_scattering_by_density_of_states_microvolt_per_K": {"300 K": [-55, -4, null, null], "600 K": [-115, -13, null, null], "900 K": [-151, -29, null, null]}, "seebeck_coefficient_by_axis_microvolt_per_K": {"a": {"300 K": [-106, -35, null, null], "600 K": [-185, -70, null, null], "900 K": [-213, -104, null, null]}, "c": {"300 K": [-104, -33, null, null], "600 K": [-182, -68, null, null], "900 K": [-210, -101, null, null]}}, "conductivity_over_relaxation_time_1e18_per_ohm_m_s": {"300 K": [0.6, 3.7, null, null], "600 K": [0.53, 3.6, null, null], "900 K": [0.55, 3.4, null, null]}, "conductivity_over_relaxation_time_by_axis_1e18_per_ohm_m_s": {"a": {"300 K": [0.58, 3.6, null, null], "600 K": [0.51, 3.5, null, null], "900 K": [0.53, 3.3, null, null]}, "c": {"300 K": [0.65, 3.9, null, null], "600 K": [0.57, 3.7, null, null], "900 K": [0.58, 3.5, null, null]}}, "undoped_seebeck_coefficient_microvolt_per_K": {"300 K": -587, "600 K": -298, "900 K": -195}, "undoped_seebeck_coefficient_with_scattering_by_density_of_states_microvolt_per_K": {"300 K": -727, "600 K": -344, "900 K": -217}, "undoped_seebeck_coefficient_by_axis_microvolt_per_K": {"a": {"300 K": -614, "600 K": -300, "900 K": -197}, "c": {"300 K": -542, "600 K": -294, "900 K": -192}}, "undoped_conductivity_over_relaxation_time_1e18_per_ohm_m_s": {"300 K": 0.00015, "600 K": 0.034, "900 K": 0.26}, "undoped_conductivity_over_relaxation_time_by_axis_1e18_per_ohm_m_s": {"a": {"300 K": 0.00014, "600 K": 0.033, "900 K": 0.25}, "c": {"300 K": 0.00017, "600 K": 0.037, "900 K": 0.28}}, "undoped_carriers_of_each_sign_per_cm3": {"300 K": 190000000000000.0, "600 K": 5.3e+16, "900 K": 4.9e+17}, "fermi_level_above_the_conduction_band_bottom_eV": {"300 K": [0.09, 0.32, null, null], "600 K": [0.05, 0.3, null, null], "900 K": [0.02, 0.28, null, null]}, "conductivity_mass_in_electron_masses": {"300 K": [0.047, 0.076, null, null], "600 K": [0.053, 0.079, null, null], "900 K": [0.062, 0.084, null, null]}, "seebeck_mass_in_electron_masses": {"300 K": [0.038, 0.053, null, null], "600 K": [0.042, 0.055, null, null], "900 K": [0.046, 0.058, null, null]}, "highest_power_factor_over_relaxation_time_1e10_W_per_m_K2_s": {"300 K": 0.69, "600 K": 1.9, "900 K": 3.6}, "doping_at_that_power_factor_per_cm3": {"300 K": 6e+17, "600 K": 2e+18, "900 K": 7e+18}, "seebeck_coefficient_at_that_power_factor_microvolt_per_K": {"300 K": -134, "600 K": -129, "900 K": -118}, "gap_of_these_bands_eV": 0.44}, "ground_state": {"method": "r²SCAN+rVV10", "program": "dft", "energy_above_hull_meV_per_atom": 6, "magnetic_order": "none"}, "notes_on_the_results": {"notes": ["The bands are r²SCAN's, corrected by a fit to HSE06's own levels at 37 k-points. Near the edges the fit misses a point that is left out of it by about 3 meV, on average.", "The bands have a gap of 0.44 eV, against a gap of 0.09 eV in r²SCAN with spin–orbit coupling. HSE06 was made self-consistent on a thin k-mesh, which can widen a narrow gap by about 0.05 eV.", "Within 0.3 eV of their bottom, the conduction bands have minima at Γ (one valley).", "The undoped crystal's own electrons and holes change the coefficient by 10 μV/K or more up to 10¹⁸ per cm³ at 900 K, and the second set's often at heavier doping and lower temperature too. Those values hang on the gap, and on giving electrons and holes the same relaxation time.", "The undoped values hang on the gap, and the coefficient above all on the assumption that electrons and holes have the same relaxation time. At 300 and 600 K they hold only for a perfect crystal, since a real one's defects can outnumber so few carriers.", "A null Seebeck coefficient at one doping is where the Fermi level would lie over 0.5 eV beyond the gap, which wasn't calculated.", "The remaining notes are on the crystal's structure and ground state.", "In r²SCAN+rVV10, a gap as narrow as this crystal's is often half the real one, or less."]}, "run_times": {"this_property": ["r²SCAN single point, 2 runs (8 atoms): 11 s (75 k-points) and 14 s (200 k-points) on 4 vCPUs (AMD EPYC).", "r²SCAN single point with band energies, 4 runs (8 atoms, 5×5×5 k-mesh): from 9 s (bands at 3 k-points) to 22 s (bands at 70 k-points) on 4 vCPUs (AMD EPYC), summing to 56 s.", "r²SCAN+SOC single point with band energies, 6 runs (8 atoms, 5×5×5 k-mesh): from 12 s (bands at 5 k-points) to 35 s (bands at 78 k-points) on 16 vCPUs (AMD EPYC), summing to 2.0 min.", "Gaussian-process model of a hybrid's correction to the bands, 3 runs: 1 to 2 s each on 4 vCPUs, summing to 5 s.", "HSE06+SOC single point with band energies, 2 runs (8 atoms, 16 k-points, light settings): 3.5 min (bands at 18 k-points) and 4.0 min (bands at 14 k-points) on 16 vCPUs (AMD EPYC).", "BoltzTraP2, band interpolation and Boltzmann transport (8 atoms, 8 bands, 121 irreducible k-points): 9 s on 4 vCPUs (Intel Xeon).", "BoltzTraP2, band interpolation and search for valleys (8 atoms, 8 bands, 121 irreducible k-points): 10 s on 4 vCPUs (Intel Xeon).", "Together these used 2.7 vCPU-hours."]}}